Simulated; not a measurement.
{"formula": "CaRh4Sb2", "space_group": "P4_2/mnm", "property": "Bader charges", "method": {"name": "r²SCAN, with Bader's analysis of the density", "program": "our DFT code", "known_error": "In our tests on over 100 crystals, our DFT code's and VASP's mean charges of an element differed by 0.01 e in the median, and by about 0.3 e at most, in perchlorates, where our DFT code's match a calculation with all the electrons."}, "notes": ["A Bader charge is not an oxidation state: in a salt it's usually smaller, and in an alloy it also counts how the atoms share the space.", "Our own script averages the atoms' charges, and gives any maximum of the density on a bond between two like atoms of a non-metal or metalloid to those atoms.", "Electrons between the atoms, as in an electride, count as an atom's unless the density has a maximum there.", "The values leave out spin–orbit coupling."], "values": {"mean_charges_e": {"Ca": 1.42, "Rh": -0.43, "Sb": 0.16}, "mean_basin_volumes_Å3": {"Ca": 13.7, "Rh": 18.3, "Sb": 21.1}}, "structure": {"cell": {"a": 8.001, "c": 4.032}, "sites": [["Ca", "2a", 0, 0, 0], ["Rh", "8i", 0.1545, 0.5768, 0], ["Sb", "4f", 0.2721, 0.2721, 0]], "relaxed_in": "r²SCAN", "starting_structure": "a calculated one from the Alexandria database"}, "ground_state": {"method": "r²SCAN", "program": "our DFT code", "energy_above_hull_meV_per_atom": 40, "magnetic_order": "none"}, "run_times": {"this_property": ["Our DFT code, r²SCAN single point with Bader charges (14 atoms, 350 k-points): 30 s on 4 vCPUs (AMD EPYC)."]}}